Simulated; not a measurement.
{"formula": "Ca2Pd6Te", "space_group": "C2/m", "property": "Bader charges", "method": {"name": "r²SCAN, with Bader's analysis of the density", "program": "our DFT code", "known_error": "In our tests on over 100 crystals, our DFT code's and VASP's mean charges of an element differed by 0.01 e in the median, and by about 0.3 e at most, in perchlorates, where our DFT code's match a calculation with all the electrons."}, "notes": ["A Bader charge is not an oxidation state: in a salt it's usually smaller, and in an alloy it also counts how the atoms share the space.", "Our own script averages the atoms' charges, and gives any maximum of the density on a bond between two like atoms of a non-metal or metalloid to those atoms.", "Electrons between the atoms, as in an electride, count as an atom's unless the density has a maximum there.", "The values leave out spin–orbit coupling."], "values": {"mean_charges_e": {"Ca": 1.42, "Pd": -0.47, "Te": 0.0}, "mean_basin_volumes_Å3": {"Ca": 13.6, "Pd": 20.5, "Te": 22.8}}, "structure": {"cell": {"a": 9.947, "b": 5.675, "c": 6.311, "beta": 104.08}, "sites": [["Ca", "4i", 0.3614, 0, 0.1678], ["Pd", "4i", 0.1191, 0, 0.6796], ["Pd", "8j", 0.1422, 0.2593, 0.321], ["Te", "2a", 0, 0, 0]], "relaxed_in": "r²SCAN", "starting_structure": "a calculated one from the Alexandria database"}, "ground_state": {"method": "r²SCAN", "program": "our DFT code", "energy_above_hull_meV_per_atom": 79, "magnetic_order": "none"}, "run_times": {"this_property": ["Our DFT code, r²SCAN single point with Bader charges (9 atoms, 540 k-points): 21 s on 16 vCPUs (Intel Xeon)."]}}